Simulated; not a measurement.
{"formula": "Mg2OSe", "space_group": "Pmmn", "property": "elastic stiffness", "method": {"name": "r²SCAN, from the stresses under strains of about 1% with the atoms relaxed, at 0 K", "program": "dft", "known_error": "In our tests of r²SCAN on semiconductors and insulators without moments, the bulk modulus was typically 6% from the measured one (167 crystals), and the shear modulus 4%, mostly too high (57)."}, "notes": ["The constants are the independent ones, in Voigt's notation, with x along a and y in the plane of a and b.", "The first three moduli are a polycrystal's, as Hill's means of Reuss's and Voigt's bounds, and they give the sound speeds and the Debye temperature. The hydrostatic bulk modulus is a single crystal's, in the limit of zero pressure. The minimum conductivity is Cahill's estimate of what vibrations alone would carry in the same solid fully disordered, at high temperature, and isn't the crystal's.", "An elastically stable crystal can still have unstable vibrations.", "The remaining notes are on the crystal's structure and ground state.", "The gap in r²SCAN is typically 20 to 30% too narrow, by our tests."], "values": {"bulk_modulus_GPa": 90.2, "shear_modulus_GPa": 55.4, "young_modulus_GPa": 138, "poisson_ratio": 0.25, "elastically_stable": true, "elastic_constants_GPa": {"C11": 144, "C12": 68.5, "C13": 47.0, "C22": 198, "C23": 53.6, "C33": 146, "C44": 65.3, "C55": 32.8, "C66": 89.0}, "density_g_per_cm3": 3.95, "hydrostatic_bulk_modulus_GPa": 88.7, "bulk_modulus_bounds_GPa": [88.7, 91.7], "shear_modulus_bounds_GPa": [52.2, 58.6], "universal_anisotropy_index": 0.65, "bulk_over_shear_modulus": 1.63, "young_moduli_along_x_y_z_GPa": [114, 158, 124], "linear_compressibilities_along_x_y_z_per_TPa": [4.35, 2.3, 4.61], "longitudinal_sound_speed_km_per_s": 6.44, "transverse_sound_speed_km_per_s": 3.74, "mean_sound_speed_km_per_s": 4.15, "debye_temperature_K": 501, "minimum_lattice_thermal_conductivity_W_per_m_K": 1.3}, "structure": {"origin_choice": 2, "cell": {"a": 3.684, "b": 4.047, "c": 8.092}, "sites": [["Mg", "2a", 0.25, 0.25, 0.1697], ["Mg", "2b", 0.25, 0.75, 0.4538], ["O", "2a", 0.25, 0.25, 0.4237], ["Se", "2a", 0.25, 0.25, 0.8339]], "relaxed_in": "r²SCAN", "starting_structure": "a calculated one from the Alexandria database"}, "ground_state": {"method": "r²SCAN", "program": "dft", "energy_above_hull_meV_per_atom": 71, "magnetic_order": "none"}, "run_times": {"this_property": ["r²SCAN relaxation in a fixed cell for the elastic constants, 7 runs (8 atoms, 144 k-points): from 9 s (2 steps) to 25 s (4 steps) on 4 vCPUs (AMD EPYC), summing to 2.3 min."]}}